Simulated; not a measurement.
{"formula": "SrGe(PO4)2", "space_group": "C2/m", "property": "lattice thermal conductivity", "of": {"temperature_K": 300}, "method": {"name": "harmonic phonons by finite displacements in r²SCAN", "program": "Our DFT code for the forces and phonopy 4.13 for the interpolation, with our own scripts for the force constants and sums", "known_error": "In our tests of r²SCAN, 11 of 136 crystals with a measured structure had an imaginary mode, and in 7 crystals whose lowest mode was at 20i to 73i cm⁻¹, VASP's lay within 9 cm⁻¹ of it."}, "notes": ["Wavevectors q are in the reciprocal axes of the conventional cell.", "The remaining notes are on the crystal's structure and ground state.", "A measured crystal that otherwise matches it is reported with a distortion to a lower symmetry, which the calculated one lacks.", "The gap in r²SCAN is typically 20 to 30% too narrow, by our tests."], "caution": "Some of these results are doubtful; see the notes after them.", "structure": {"cell": {"a": 7.851, "b": 5.091, "c": 7.35, "beta": 94.3}, "sites": [["Sr", "2a", 0, 0, 0], ["Ge", "2c", 0, 0, 0.5], ["P", "4i", 0.368, 0, 0.7067], ["O", "4i", 0.2318, 0, 0.5476], ["O", "4i", 0.3088, 0, 0.8971], ["O", "8j", 0.0183, 0.252, 0.3131]], "relaxed_in": "r²SCAN", "starting_structure": "a calculated one from the Materials Project"}, "values": {"conductivity_W_per_m_K": null}, "ground_state": {"method": "r²SCAN", "program": "our DFT code", "energy_above_hull_meV_per_atom": 0, "magnetic_order": "none"}, "notes_on_the_results": {"notes": ["No conductivity was calculated, since the Boltzmann equation needs every phonon to be real.", "There are imaginary modes at 2 of the 6 wavevectors that were calculated. The lowest calculated mode is 47i cm⁻¹ at q = (1, 0, 1/2). It has 66% of its kinetic energy on Sr and 33% on O, and moves the atoms mostly along b. Sr moves furthest. So the crystal would distort at 0 K, unless zero-point motion prevents it. Heat can make such a structure stable, which harmonic phonons can't show."]}, "run_times": {"this_property": ["Our DFT code, r²SCAN single point, 101 runs: from 12 s (12 atoms, 72 k-points) to 32 s (24 atoms, 36 k-points) on 4 vCPUs (AMD EPYC), summing to 38 min.", "Our DFT code, r²SCAN DFPT permittivity and Born charges with their ground state (12 atoms, 64 k-points, further k-points of its own for the field's response): 12 s on 16 vCPUs (AMD EPYC).", "phonopy, phonon spectrum and thermal properties from given force constants (12 atoms): 4 s on 4 vCPUs (AMD EPYC).", "phonopy, phonon density of states from given force constants (12 atoms): 3 s on 4 vCPUs (AMD EPYC).", "Together these used 2.6 vCPU-hours."]}}